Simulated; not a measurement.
{"formula": "Y2InCl7", "space_group": "Pnma", "property": "phonon spectrum", "method": {"name": "harmonic phonons by finite displacements in r²SCAN+rVV10", "program": "Our DFT code for the forces and phonopy 4.13 for the interpolation, with our own scripts for the force constants and sums", "known_error": "In our tests of r²SCAN, 11 of 136 crystals with a measured structure had an imaginary mode, and in 7 crystals whose lowest mode was at 20i to 73i cm⁻¹, VASP's lay within 9 cm⁻¹ of it."}, "notes": ["The force constants are from frozen waves at 8 distinct wavevectors, on a superlattice that is at least 13 Å across.", "The LO–TO splitting is from Born charges and ε∞ found by perturbation theory in our DFT code with r²SCAN.", "The zone's boundary is listed only where a wave doubles the cell.", "The dispersion's lines are in the reciprocal axes of the conventional cell, and run from Γ up to the wave that doubles the primitive cell. A point with * is interpolated, which is least sure for the lowest branches, and can make a real mode imaginary. At ζ = 0 the longitudinal modes have their shift for that direction. Only the lowest and the highest modes are listed, and … stands for the rest.", "A negative frequency is an imaginary one.", "Wavevectors q are in the reciprocal axes of the conventional cell.", "The remaining notes are on the crystal's structure and ground state.", "The gap of a halide in r²SCAN+rVV10 is typically 25 to 35% too narrow, by our tests."], "caution": "Some of these results are doubtful; see the notes after them.", "values": {"has_imaginary_modes": true, "most_imaginary_frequency_cm-1": -18, "most_imaginary_at": "Γ", "highest_frequency_cm-1": 301, "optical_frequencies_at_gamma_cm-1": [-18, -8, -6, -2, 19, 23, 23, 24, 25, 27, 30, 30, 36, 36, 39, 39, 41, 44, 45, 49, 49, 50, 54, 56, 58, 61, 63, 63, 74, 79, 87, 89, 91, 91, 94, 99, 101, 102, 106, 112, 118, 120, 120, 124, 124, 127, 127, 131, 138, 139, 142, 145, 147, 148, 150, 150, 153, 160, 162, 166, 166, 167, 167, 172, 173, 177, 177, 178, 178, 179, 181, 185, 186, 193, 196, 196, 198, 199, 200, 208, 208, 209, 210, 218, 218, 219, 220, 227, 230, 232, 232, 239, 243, 244, 244, 244, 245, 250, 250, 252, 253, 253, 254, 258, 259, 260, 263, 267, 268, 269, 271, 272, 276, 277, 283, 294, 301], "frequencies_at_zone_boundary_cm-1": {"q = (1/2, 0, 0)": [-12, -12, -4, -4, 7, 7, 20, 20, 26, 26, 26, 26, 31, 31, 34, 34, 39, 39, 40, 40, 43, 43, 48, 48, 58, 58, 59, 59, 61, 61, 65, 65, 83, 83, 91, 91, 93, 93, 100, 100, 104, 104, 116, 116, 121, 121, 122, 122, 128, 128, 136, 136, 141, 141, 147, 147, 149, 149, 150, 150, 164, 164, 167, 167, 167, 167, 172, 172, 177, 177, 178, 178, 178, 178, 184, 184, 194, 194, 198, 198, 200, 200, 208, 208, 210, 210, 218, 218, 220, 220, 228, 228, 232, 232, 238, 238, 244, 244, 249, 249, 252, 252, 253, 253, 257, 257, 260, 260, 261, 261, 268, 268, 273, 273, 276, 276, 287, 287, 299, 299], "q = (0, 0, 1/2)": [-11, -11, 7, 7, 21, 21, 22, 22, 25, 25, 26, 26, 33, 33, 36, 36, 38, 38, 41, 41, 46, 46, 53, 53, 56, 56, 58, 58, 66, 66, 71, 71, 76, 76, 81, 81, 82, 82, 87, 87, 112, 112, 119, 119, 124, 124, 125, 125, 127, 127, 133, 133, 146, 146, 149, 149, 152, 152, 154, 154, 160, 160, 163, 163, 164, 164, 174, 174, 175, 175, 181, 181, 184, 184, 185, 185, 197, 197, 201, 201, 203, 203, 208, 208, 209, 209, 213, 213, 230, 230, 230, 230, 232, 232, 242, 242, 244, 244, 249, 249, 249, 249, 253, 253, 257, 257, 262, 262, 263, 263, 269, 269, 270, 270, 279, 279, 285, 285, 292, 292], "q = (1/2, 0, 1/2)": [-8, -8, -5, -5, 20, 20, 24, 24, 26, 26, 27, 27, 36, 36, 38, 38, 38, 38, 38, 38, 50, 50, 52, 52, 52, 52, 58, 58, 69, 69, 70, 70, 75, 75, 80, 80, 82, 82, 85, 85, 114, 114, 118, 118, 126, 126, 127, 127, 130, 130, 130, 130, 147, 147, 150, 150, 151, 151, 152, 152, 161, 161, 162, 162, 168, 168, 172, 172, 176, 176, 180, 180, 181, 181, 184, 184, 196, 196, 200, 200, 204, 204, 206, 206, 210, 210, 212, 212, 230, 230, 232, 232, 233, 233, 235, 235, 244, 244, 248, 248, 254, 254, 255, 255, 255, 255, 258, 258, 266, 266, 270, 270, 270, 270, 278, 278, 287, 287, 289, 289], "q = (0, 1/2, 0)": [18, 18, 23, 23, 25, 25, 31, 31, 35, 35, 37, 37, 38, 38, 51, 51, 54, 54, 59, 59, 63, 63, 66, 66, 70, 70, 76, 76, 79, 79, 82, 82, 83, 83, 87, 87, 102, 102, 102, 102, 108, 108, 110, 110, 115, 115, 119, 119, 121, 121, 122, 122, 143, 143, 143, 143, 150, 150, 151, 151, 162, 162, 163, 163, 165, 165, 167, 167, 186, 186, 190, 190, 193, 193, 195, 195, 207, 207, 207, 207, 212, 212, 215, 215, 216, 216, 222, 222, 228, 228, 231, 231, 232, 232, 233, 233, 237, 237, 241, 241, 245, 245, 250, 250, 253, 253, 257, 257, 258, 258, 262, 262, 267, 267, 270, 270, 275, 275, 291, 291], "q = (0, 1/2, 1/2)": [18, 18, 23, 23, 24, 24, 30, 30, 35, 35, 36, 36, 37, 37, 39, 39, 49, 49, 53, 53, 62, 62, 68, 68, 75, 75, 79, 79, 80, 80, 86, 86, 91, 91, 94, 94, 104, 104, 104, 104, 108, 108, 114, 114, 118, 118, 119, 119, 121, 121, 122, 122, 125, 125, 126, 126, 156, 156, 158, 158, 163, 163, 164, 164, 170, 170, 171, 171, 185, 185, 186, 186, 192, 192, 193, 193, 201, 201, 209, 209, 212, 212, 214, 214, 218, 218, 225, 225, 227, 227, 229, 229, 234, 234, 236, 236, 239, 239, 244, 244, 244, 244, 249, 249, 254, 254, 256, 256, 257, 257, 261, 261, 265, 265, 268, 268, 272, 272, 293, 293], "q = (1/2, 1/2, 1/2)": [22, 22, 22, 22, 26, 26, 26, 26, 36, 36, 36, 36, 43, 43, 43, 43, 46, 46, 46, 46, 66, 66, 66, 66, 76, 76, 76, 76, 82, 82, 82, 82, 93, 93, 93, 93, 105, 105, 105, 105, 111, 111, 111, 111, 119, 119, 119, 119, 122, 122, 122, 122, 125, 125, 125, 125, 157, 157, 157, 157, 163, 163, 163, 163, 170, 170, 170, 170, 185, 185, 185, 185, 193, 193, 193, 193, 206, 206, 206, 206, 214, 214, 214, 214, 218, 218, 218, 218, 228, 228, 228, 228, 235, 235, 235, 235, 239, 239, 239, 239, 249, 249, 249, 249, 254, 254, 254, 254, 260, 260, 260, 260, 267, 267, 267, 267, 283, 283, 283, 283], "q = (1/2, 1/2, 0)": [24, 24, 24, 24, 28, 28, 28, 28, 35, 35, 35, 35, 45, 45, 45, 45, 56, 56, 56, 56, 65, 65, 65, 65, 75, 75, 75, 75, 79, 79, 79, 79, 84, 84, 84, 84, 102, 102, 102, 102, 109, 109, 109, 109, 118, 118, 118, 118, 121, 121, 121, 121, 143, 143, 143, 143, 150, 150, 150, 150, 162, 162, 162, 162, 166, 166, 166, 166, 188, 188, 188, 188, 195, 195, 195, 195, 207, 207, 207, 207, 214, 214, 214, 214, 217, 217, 217, 217, 229, 229, 229, 229, 233, 233, 233, 233, 240, 240, 240, 240, 246, 246, 246, 246, 256, 256, 256, 256, 260, 260, 260, 260, 270, 270, 270, 270, 282, 282, 282, 282]}, "dispersion_cm-1": {"(ζ, 0, 0)": {"ζ = 0": [-18, -8, -6, -2, 0, 0, 0, 19, 23, 23, 25, 25, 27, 30, 31, 36, 36, "…", 277, 283, 291, 299, 301], "ζ = 1/4*": [-17, -7, -7, -3, 3, 11, 15, 19, 24, 24, 25, 26, 27, 30, 31, "…", 277, 284, 290, 299, 300], "ζ = 1/2": [-12, -12, -4, -4, 7, 7, 20, 20, 26, 26, 26, 26, 31, 31, 34, 34, 39, 39, 40, 40, 43, 43, 48, 48, 58, 58, 59, 59, 61, 61, "…", 268, 268, 273, 273, 276, 276, 287, 287, 299, 299]}, "(0, ζ, 0)": {"ζ = 0": [-18, -6, -2, 0, 0, 0, 19, 23, 23, 25, 25, 27, 30, 31, 36, 36, 39, "…", 277, 283, 294, 296, 301], "ζ = 1/4*": [12, 13, 16, 20, 22, 23, 27, 27, 28, 35, 37, 38, 39, 43, 44, "…", 277, 281, 282, 286, 295], "ζ = 1/2": [18, 18, 23, 23, 25, 25, 31, 31, 35, 35, 37, 37, 38, 38, 51, 51, 54, 54, 59, 59, 63, 63, 66, 66, 70, 70, 76, 76, 79, 79, "…", 262, 262, 267, 267, 269, 269, 275, 275, 291, 291]}, "(0, 0, ζ)": {"ζ = 0": [-18, -8, -6, -2, 0, 0, 0, 19, 23, 23, 25, 25, 30, 31, 36, 36, 38, "…", 276, 283, 290, 294, 301], "ζ = 1/4*": [-16, -8, 4, 4, 12, 13, 20, 23, 23, 25, 26, 28, 31, 32, 34, 37, "…", 278, 282, 290, 293, 297], "ζ = 1/2": [-11, -11, 7, 7, 21, 21, 22, 22, 25, 25, 26, 26, 33, 33, 36, 36, 38, 38, 41, 41, 46, 46, 53, 53, 56, 56, 58, 58, 65, 65, "…", 269, 269, 270, 270, 279, 279, 285, 285, 292, 292]}}, "density_of_states": {"bin_width_cm-1": 20, "percent_of_modes": [2, 9, 8, 7, 5, 6, 7, 5, 8, 7, 8, 6, 11, 7, 2, 0], "percent_imaginary": 0.3}, "mean_frequency_cm-1": null, "zero_point_energy_meV_per_atom": null, "vibrational_entropy_J_per_K_mol_atoms": null, "isochoric_heat_capacity_J_per_K_mol_atoms": null}, "structure": {"cell": {"a": 12.439, "b": 6.867, "c": 12.61}, "sites": [["Y", "4c", 0.2336, 0.25, 0.0337], ["Y", "4c", 0.2488, 0.25, 0.3354], ["In", "4c", 0.039, 0.25, 0.6987], ["Cl", "4c", 0.4005, 0.25, 0.1812], ["Cl", "8d", 0.1113, 0.0098, 0.9139], ["Cl", "8d", 0.1268, 0.0084, 0.4539], ["Cl", "8d", 0.1696, 0.0026, 0.1871]], "relaxed_in": "r²SCAN+rVV10", "starting_structure": "a measured one from the Crystallography Open Database"}, "ground_state": {"method": "r²SCAN+rVV10", "program": "our DFT code", "energy_above_hull_meV_per_atom": 0, "magnetic_order": "none"}, "notes_on_the_results": {"notes": ["There are imaginary modes at 4 of the 8 wavevectors that were calculated. The lowest calculated mode is 18i cm⁻¹ at Γ. It has 50% of its kinetic energy on In, 38% on Cl and 12% on Y, and moves the atoms mostly along b. So the crystal would probably distort at 0 K, unless zero-point motion prevents it. Heat can make such a structure stable, which harmonic phonons can't show.", "The optical frequencies at Γ are without the shift of the longitudinal modes, which takes none above the highest.", "The sums over the modes don't count as values, since they need every mode to be real. With every imaginary mode, which is 0.3% of all, taken as a real one of the same size, the sums over the zone give a mean frequency of 152 cm⁻¹, a zero-point energy of 28.2 meV per atom, and at 298 K an entropy of 39.3 and a heat capacity of 23.6 J/(K·mol of atoms)."]}, "run_times": {"this_property": ["Our DFT code, r²SCAN+rVV10 single point, 147 runs: from 16 s (40 atoms, 16 k-points) to 2.6 min (80 atoms, 8 k-points) on 16 vCPUs, summing to 87 min.", "Our DFT code, r²SCAN DFPT permittivity and Born charges with their ground state (40 atoms, 8 k-points, further k-points of its own for the field's response): 72 s on 16 vCPUs (AMD EPYC).", "phonopy, phonon spectrum and thermal properties from given force constants (40 atoms): 8 s on 4 vCPUs (AMD EPYC).", "phonopy, phonon density of states from given force constants (40 atoms): 4 s on 4 vCPUs (AMD EPYC).", "phonopy, phonon dispersion from given force constants (40 atoms): 3 s on 4 vCPUs (AMD EPYC).", "Together these used 24 vCPU-hours."]}}